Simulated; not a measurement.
{"formula": "Sc6Ga5Sb", "space_group": "Cmmm", "property": "plasma frequency and Fermi velocity", "method": {"name": "r²SCAN", "program": "The DFT code and BoltzTraP2 26.3.1", "known_error": "In our tests on 28 metals, its plasma frequencies missed the measured ones by 13% in the median and were mostly too high, most of all in the magnets Fe and FeSn, at 1.7 and 2.6 times the measured."}, "notes": ["BoltzTraP2 interpolated the bands from 392 irreducible k-points. The sums over the Fermi surface are at 300 K, without spin–orbit coupling. The plasma frequency is Drude's, unscreened. All electrons are taken to have one mean free path λ, which isn't calculated. Correlations that make electrons heavier are left out.", "These are the figures of the magnetic order that is given, and can change much with that order.", "The remaining notes are on the crystal's structure and ground state.", "r²SCAN can give a metal moments that are too large, or that the real one lacks, and can choose the wrong order."], "values": {"plasma_frequency_eV": 4.23, "rms_fermi_velocity_1e5_m_per_s": 4.48, "resistivity_times_mean_free_path_1e-16_ohm_m2": 13.4, "lowest_plasma_frequency_eV": 3.88, "highest_plasma_frequency_eV": 4.39, "resistivity_times_mean_free_path_along_best_axis_1e-16_ohm_m2": 12.2, "resistivity_times_mean_free_path_along_worst_axis_1e-16_ohm_m2": 15.2}, "structure": {"cell": {"a": 4.344, "b": 13.134, "c": 8.142}, "sites": [["Sc", "4k", 0, 0, 0.2407], ["Sc", "8n", 0, 0.3321, 0.2419], ["Ga", "2b", 0.5, 0, 0], ["Ga", "4i", 0, 0.1665, 0], ["Ga", "4j", 0, 0.1797, 0.5], ["Sb", "2c", 0.5, 0, 0.5]], "relaxed_in": "r²SCAN", "starting_structure": "a calculated one from the Alexandria database"}, "ground_state": {"method": "r²SCAN", "program": "dft", "energy_above_hull_meV_per_atom": 131, "magnetic_order": "antiferromagnetic"}, "notes_on_the_results": {"notes": ["The plasma frequency is 4.39 eV along a, 4.39 along b and 3.88 along c, with a root mean square of 4.23. On their own k-mesh, these sums have 0.66 states per eV and atom at the Fermi level.", "The resistivity times λ is 12.2 × 10⁻¹⁶ Ω m² along b, 13.0 along a and 15.2 along c, with a harmonic mean of 13.4."]}, "run_times": {"this_property": ["r²SCAN single point with band energies, 5 runs (12 atoms, 400 k-points, spin-polarised): from 34 s (bands at 68 k-points) to 2.4 min (bands at 320 k-points) on 16 vCPUs, summing to 6.0 min.", "BoltzTraP2, band interpolation and Boltzmann transport, 3 runs (12 atoms): from 4 s (12 bands, 68 irreducible k-points) to 6 s (14 bands, 392 irreducible k-points) on 4 vCPUs (AMD EPYC), summing to 15 s.", "Together these used 97 vCPU-minutes."]}}